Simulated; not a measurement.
{"step": "Ni(dmap)2* → Ni(CH3N(CH3)CH2C(CH3)O)(dmap)* + H*", "abbreviations": {"dmap": "1-dimethylamino-2-propoxide, C5H12NO"}, "face": "NiAl(110)", "about": "Part of a network of reactions for the thermal atomic layer deposition of NiAl on itself. The slab was cut from the crystal at rev-vdW-DF2's lattice (a = 2.881 Å), and is 6.2 Å thick, with its lowest 50% of atoms held and Al and Ni outermost. In rev-vdW-DF2 it had the lowest surface energy of 8 endings of 5 low-index faces that aren't polar, each in its smallest cell, at chemical potentials midway between those of the film's equilibria with its two neighbouring solids. In rev-vdW-DF2's tests of this slab with Cl, CO and an adatom, a finer k-mesh than the energies' moved an energy of adsorption by up to 0.02 eV (1.2%), a wider cell (where the site was the same) by 0.01 eV (1.1%), and more held layers by 0.04 eV (2.9%), where the percentages are of those energies' mean size.", "method": "Plane-wave PAW DFT in our DFT code. rev-vdW-DF2 made the structures and vibrations, from starts that learned potentials proposed, and r²SCAN+rVV10, optB88-vdW and RPBE are single points on those structures. optB88-vdW is close kin to rev-vdW-DF2, so their agreement shows little, and RPBE has no dispersion, so it binds large fragments too weakly. A star marks what is adsorbed. Each fragment is alone in its cell on a clean face, where a film that grows is crowded and rough. Energies are electronic, with no zero-point energy unless they say so. The slab is Al56Ni56, with its lowest 56 atoms held, in a cell of 1.64 nm² by 27.5 Å, with a dipole correction. Its k-mesh is 2×2 shifted for structures and 3×3 for energies, which are extrapolated from a Gaussian smearing of 0.2 eV. Each energy had a search for lower electronic states. rev-vdW-DF2's also tested for a magnet, and the other methods have spin only where it found one. Wavenumbers are with the slab held still, so by the reduced mass the stretch of a bond to one of its atoms is too low, by up to about half where that atom is much the lighter. Reactants and products are each at their lowest found, and apart, from runs that aren't among those timed here. For a metal complex that any cycle doses, a whole silane, H2, O2, O3 and N2O, that is only among the forms in which it lands from the gas. Free molecules and solids were relaxed in rev-vdW-DF2 too, in cells and meshes of their own, and each method has one cutoff for them and the slab. Atoms count as bonded within 1.22 times the sum of their covalent radii plus 0.1 Å, and hollows of different stacking aren't told apart.", "search": "The learned potential PET-MAD began 18 scans and 40 guesses with the bonds half made, and refined the lowest, which it also tried at 24 other places. Another learned potential climbed from 32 copies of the lowest tops. DFT tried 2 of the lowest paths, and a lower one may exist. Moves between sites and conformers are taken to be faster than the step. One calculator jumped between all these structures, which is the likely cause of any warning on its trajectory's energy.", "known_errors": ["Against 15 barriers of small molecules on Ru, Rh, Ir and NiAl, derived from measurements (three are those of functionals that match molecular beams, one of them RPBE), the mean absolute error was 0.41 eV (46% of the mean size) in rev-vdW-DF2, 0.50 (55%) in r²SCAN+rVV10, 0.35 (39%) in optB88-vdW and 0.16 (18%) in RPBE. On average rev-vdW-DF2 put the 7 from the gas 0.56 eV (77%) too low, the 5 splittings on the surface 0.29 eV (31%) too low and the 3 recombinations 0.28 eV (22%) too high. In rev-vdW-DF2, 29 differences between them of over 0.2 eV (0.87 on average) were 58% off, and 86% had the right sign. So rev-vdW-DF2 missed our pass mark (0.2 eV and 25%, with differences under 50% off and 85% right in sign). RPBE met it. Trends between faces are barely tested. No measured case had a halogen, a precursor or a large ligand, or was on Mo or a silicide.", "In all 26 whole reactions that were checked against tabulated enthalpies (of metal halides, carbonyls and RuO₄), all four methods put the way from the gaseous precursor to the film too far uphill, by a mean 1.6 to 1.9 eV a molecule (47% to 57% of the mean size). Their spread doesn't show this error, and how it's shared among the steps is unknown.", "A random 162 steps were searched again on PET-MAD alone, about three times as hard and from another seed. In rev-vdW-DF2 its top was over 0.1 eV lower (about 14% of a typical barrier) in 24, and that much higher in 11. Only 10 of the lower ones were converged saddles that lead to the products, and those were at most 0.5 eV lower.", "As a test of the program alone, VASP made r²SCAN+rVV10 single points on the same structures for 1099 steps of smaller fragments without spin. Its barriers differed from our DFT code's by a mean 0.004 eV (0.6% of their mean size), and by at most 0.03."], "outcome": "The top is a saddle that was converged on DFT's forces, with a negative curvature along its mode. DFT relaxations from its two sides gave the structures before and after it. Those could stop at 0.05 eV/Å, so either may be a shelf and no true minimum.", "top_above_the_reactants_eV": {"rev-vdW-DF2": 1.31, "r²SCAN+rVV10": 1.27, "optB88-vdW": 1.44, "RPBE": 1.71, "range": "0.44 eV, 31% of their mean size (0.17 eV without RPBE)"}, "top_above_the_free_molecule_eV": {"rev-vdW-DF2": -0.71, "r²SCAN+rVV10": -1.22, "optB88-vdW": -0.9, "RPBE": 1.42, "range": "2.64 eV, 248% of their mean size (0.51 eV without RPBE)", "signs": "differ, but only by RPBE's"}, "reaction_energy_eV": {"rev-vdW-DF2": -0.59, "r²SCAN+rVV10": -0.41, "optB88-vdW": -0.4, "RPBE": 0.15, "range": "0.74 eV, 191% of their mean size (0.19 eV without RPBE)", "signs": "differ, but only by RPBE's"}, "rates": {"about": "By transition-state theory, at kT/h over the highest in free energy of the top and the two sides, with no tunnelling, diffusion or count of equivalent paths. Where two fragments meet, a constant is per site, and is to be multiplied by both coverages. The adsorbate's atoms vibrate harmonically on a rigid slab, with imaginary modes and those under 50 cm⁻¹ raised to that, which understates the entropy of what is loosely bound.", "°C": [200, 300, 400], "forward": {"rev-vdW-DF2_zero_point_change_to_the_top_eV": -0.19, "rev-vdW-DF2_prefactor_over_the_top_at_300_°C_per_s": "2.4e+12", "log10_rate_constant_per_s": {"rev-vdW-DF2": [0.3, 2.5, 4.0], "r²SCAN+rVV10": [0.7, 2.8, 4.3], "optB88-vdW": [-1.1, 1.4, 3.1], "RPBE": [-4.0, -1.0, 1.0], "range": [4.7, 3.8, 3.3], "range_without_RPBE": [1.8, 1.4, 1.2]}}, "backward": {"rev-vdW-DF2_zero_point_change_to_the_top_eV": -0.01, "rev-vdW-DF2_prefactor_over_the_top_at_300_°C_per_s": "5.3e+13", "log10_rate_constant_per_s": {"rev-vdW-DF2": [-6.6, -3.0, -0.4], "r²SCAN+rVV10": [-4.2, -1.0, 1.2], "optB88-vdW": [-5.9, -2.4, 0.0], "RPBE": [-2.9, 0.1, 2.2], "range": [3.7, 3.1, 2.6], "range_without_RPBE": [2.4, 2.0, 1.6]}}, "from_the_gas": {"about": "Of an ideal gas that is trapped at every collision, and then either leaves or takes this step, on 15 sites a nm².", "collisions_per_site_and_s_at_10_Pa": [5000.0, 4500.0, 4200.0], "log10_chance_per_collision": {"rev-vdW-DF2": [0.0, 0.0, 0.0], "r²SCAN+rVV10": [0.0, 0.0, 0.0], "optB88-vdW": [0.0, 0.0, 0.0], "RPBE": [-19.2, -16.7, -14.8], "range": [19.2, 16.7, 14.8], "range_without_RPBE": [0.0, 0.0, 0.0]}}}, "in_rev-vdW-DF2": {"apart": {"Ni(dmap)2*": "O to 1 Al (×2)", "Ni(CH3N(CH3)CH2C(CH3)O)(dmap)*": "Ni to 1 Al and 2 Ni; O to 1 Al (×2); C to 1 Ni; N to 1 Al", "H*": "H to 1 Al and 2 Ni"}, "along_the_path": {"before": {"eV_against_the_top_on_the_structures_mesh": -1.29, "parting_C25–H26_Å": 1.11, "bonded": "O to 1 Al (×2)"}, "top": {"eV_against_the_top_on_the_structures_mesh": 0.0, "parting_C25–H26_Å": 1.67, "bonded": "O to 1 Al (×2); C to 1 Ni; H to 1 Ni"}, "after": {"eV_against_the_top_on_the_structures_mesh": -0.57, "parting_C25–H26_Å": 2.58, "bonded": "O to 1 Al (×2); C to 1 Ni; H to 1 Al and 2 Ni"}}, "at_the_top": {"bonds_to_the_slab_Å": {"O8–Al(s)": [1.83], "C25–Ni(s)": [2.28], "H26–Ni(s)": [1.5], "O27–Al(s)": [1.88]}, "own_bonds_Å": {"C2–C6": 1.52, "Ni1–O8": 1.95, "C6–O8": 1.43, "C6–C9": 1.52, "Ni1–N12": 2.23, "C9–N12": 1.5, "N12–C13": 1.47, "N12–C17": 1.48, "C21–C25": 1.52, "Ni1–O27": 2.06, "C25–O27": 1.42, "C25–C28": 1.53, "Ni1–N31": 2.06, "C28–N31": 1.49, "N31–C32": 1.48, "N31–C36": 1.48}, "bader_charge_e": -1.02, "bader_charges_e": {"Ni1": 0.73, "C2": 0.02, "C6": 0.49, "O8": -1.28, "C9": 0.28, "N12": -0.93, "C13": 0.32, "C17": 0.29, "C21": 0.02, "C25": 0.39, "O27": -1.24, "C28": 0.29, "N31": -0.93, "C32": 0.3, "C36": 0.3}, "work_function_eV": {"clean": 4.87, "with_it": 3.19}, "d_band_centre_of_the_bonded_atoms_when_clean_eV": -1.54, "moment_of_the_cell_μB": 1.18, "largest_move_of_a_slab_atom_Å": 0.19, "wavenumbers_cm-1": "795i 42 58 62 75 87 93 106 114 136 139 156 173 181 192 197 202 219 230 256 266 270 282 290 293 310 331 346 375 395 403 410 440 452 463 477 490 533 536 635 657 781 792 833 850 889 897 913 931 964 974 997 1002 1017 1035 1065 1068 1078 1079 1107 1127 1151 1155 1165 1168 1214 1221 1265 1282 1296 1326 1340 1345 1356 1362 1383 1387 1388 1402 1406 1417 1420 1426 1427 1429 1433 1435 1441 1444 1451 1455 1461 1465 1886 2829 2869 2877 2887 2891 2897 2902 2907 2911 2926 2951 2965 2970 2990 2991 3001 3004 3007 3025 3027 3042 3051 3070", "structure_Å": "Ni1 0.00 0.00 2.70; C2 1.10 -2.89 3.84; H3 2.01 -3.18 3.30; H4 1.29 -1.92 4.32; H5 0.89 -3.64 4.62; C6 -0.06 -2.80 2.86; H7 -0.14 -3.76 2.31; O8 0.22 -1.77 1.90; C9 -1.44 -2.49 3.42; H10 -1.71 -3.19 4.24; H11 -2.16 -2.64 2.61; N12 -1.56 -1.08 3.88; C13 -1.39 -1.02 5.34; H14 -0.38 -1.35 5.63; H15 -1.55 0.00 5.70; H16 -2.13 -1.67 5.85; C17 -2.92 -0.58 3.55; H18 -3.06 -0.62 2.46; H19 -3.03 0.46 3.89; H20 -3.69 -1.20 4.04; C21 3.53 1.93 2.87; H22 4.30 1.36 2.34; H23 3.89 2.97 2.98; H24 3.44 1.48 3.87; C25 2.19 1.88 2.14; H26 2.43 3.27 1.24; O27 1.81 0.54 1.89; C28 1.06 2.61 2.86; H29 1.47 3.48 3.42; H30 0.35 3.03 2.13; N31 0.23 1.76 3.75; C32 -0.99 2.52 4.06; H33 -1.56 2.71 3.14; H34 -0.74 3.49 4.54; H35 -1.62 1.94 4.75; C36 0.96 1.46 5.00; H37 1.37 2.40 5.44; H38 1.79 0.77 4.80; H39 0.29 1.00 5.72; Al(s) -0.16 -1.78 0.11; Ni(s) 2.32 2.51 -0.05; Al(s) 2.25 -0.07 0.16"}}, "notes": ["Ni(dmap)2* is taken as it lands from the gas, with no full bond from its Ni to the slab. A form with one may be much lower, and may be the one in which it lands on another face.", "Whatever has over nine atoms other than H is in a wider cell than the rest. Each energy is taken against its own cell's clean slab."], "run_times": ["a search for a fragment's poses with the learned potential PET-MAD (151 atoms): 1,405 s on 16 vCPUs (AMD EPYC).", "a search for a step's saddles with the learned potential PET-MAD (151 atoms): 1,856 s on 16 vCPUs (AMD EPYC).", "rev-vdW-DF2 search for a saddle and its ends in our DFT code, with the learned potential PET-MAD choosing the steps, 2 runs (151 atoms): 2,861 to 3,203 s each on 16 vCPUs (AMD EPYC).", "rev-vdW-DF2 relaxation of a slab in our DFT code (112 atoms): 39 s on 16 vCPUs (AMD EPYC).", "rev-vdW-DF2 single point on a slab in our DFT code, with a search for lower electronic states, 2 runs (112 atoms): 33 to 406 s each on 16 vCPUs (AMD EPYC).", "r²SCAN+rVV10 single point on a slab in our DFT code, with a search for lower electronic states (112 atoms): 213 s on 16 vCPUs (AMD EPYC).", "optB88-vdW single point on a slab in our DFT code, with a search for lower electronic states (112 atoms): 73 s on 16 vCPUs (AMD EPYC).", "RPBE single point on a slab in our DFT code, with a search for lower electronic states (112 atoms): 48 s on 16 vCPUs (AMD EPYC).", "searches for saddles and their ends with a learned potential, and not DFT (151 atoms): 34 s on one shared H100.", "rev-vdW-DF2 single point on a slab in our DFT code, with a search for lower electronic states (151 atoms): 351 s on 32 vCPUs (AMD EPYC).", "r²SCAN+rVV10 single point on a slab in our DFT code, with a search for lower electronic states (151 atoms): 427 s on 32 vCPUs (AMD EPYC).", "optB88-vdW single point on a slab in our DFT code, with a search for lower electronic states (151 atoms): 267 s on 32 vCPUs (AMD EPYC).", "RPBE single point on a slab in our DFT code, with a search for lower electronic states (151 atoms): 227 s on 32 vCPUs (AMD EPYC).", "rev-vdW-DF2 force constants of an adsorbate by finite differences in our DFT code, 7 runs (151 atoms): 2,097 to 2,786 s each on 16 vCPUs (AMD EPYC)."]}